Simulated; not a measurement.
{"formula": "Ni3C", "space_group": "R-3c", "property": "lattice thermal conductivity", "of": {"temperature_K": 600}, "method": {"name": "the phonons' Boltzmann equation with three-phonon, four-phonon and isotope scattering but none by electrons, and wave-like tunnelling between branches, on forces from r²SCAN", "program": "The DFT code, phono3py 4.13 and FourPhonon 1.3, with our own scripts for the force constants", "known_error": "In our test on six metals, against the lattice's part in published calculations that have the electrons' scattering, three came within 15% and three were about 2 to 4 times too high, and four carbides and nitrides that we checked for their high values were 4 to 9 times too high."}, "notes": ["The conductivity is a mean over directions, for the perfect lattice as it is at 0 K, whether or not that survives to this temperature.", "The force constants were fitted to the forces in 108 randomly displaced supercells, without the long-range forces of Born charges, which need a gap.", "In r²SCAN the crystal has no gap, or one of under 0.1 eV. Heat that electrons carry, which is most of a good metal's, is left out, and so is their scattering of phonons. In our test, InAs, InSb and black phosphorus, whose calculated gaps are under 0.1 eV, came within 13% of their measured conductivities. Cu, TiC and θ-TaN came within 15% of the lattice's part in published calculations that have that scattering, but W was 4 times as high. Al was about 2 to 3.5 times as high as published even without it. TiN, HfN, TaC and NbC, which were checked for their high values, were 4 to 9 times as high as published lattice parts.", "The strongest bonds set the cubic forces' share, which says little of a loosely held atom.", "The carriers' medians are weighted by the heat that each mode carries, and that of the free path needn't be the product of the other two. These medians follow whichever modes still carry the heat, so more scattering can raise them.", "Branches are counted from the lowest at each wavevector.", "The phonons' mesh has 1,089 wavevectors, and a listed mode's share of the heat is that of all its equivalent wavevectors together. The modes nearest Γ also stand for the longer waves that the mesh misses, so their shares, and those of the lowest frequencies, depend on the mesh. The four-phonon rates are sampled at random, so the lifetime and share of a mode that is scattered mostly that way can be far off.", "Tunnelling between branches is in the conductivity, and is left out of the shares of the heat and of the medians. Tunnelling isn't calculated again for any figure in grains, with one isotope or without four-phonon scattering.", "The grains' walls are taken to scatter every phonon.", "The heat capacity and the diffusivity too are the vibrations' alone.", "The supercells' electrons are smeared by 0.2 eV, which weakens any anomaly that comes from the Fermi surface.", "Wavevectors q are in the reciprocal axes of the conventional cell."], "caution": "Some of these results are doubtful; see the notes after them.", "structure": {"cell": {"a": 4.552, "c": 12.815}, "sites": [["Ni", "18e", 0.3274, 0, 0.25], ["C", "6b", 0, 0, 0]], "relaxed_in": "r²SCAN", "starting_structure": "a calculated one from the Materials Project"}, "values": {"conductivity_W_per_m_K": 3.2, "conductivity_by_axis_W_per_m_K": {"a": 3.0, "b": 3.0, "c": 3.6}, "isotopically_pure_conductivity_W_per_m_K": 3.2, "conductivity_in_100_nm_grains_W_per_m_K": 2.9, "lattice_thermal_diffusivity_mm2_per_s": 0.79, "isochoric_heat_capacity_MJ_per_m3_K": 4.07, "heat_carriers": {"median_free_path_nm": 4.1, "median_speed_km_per_s": 2.4, "median_lifetime_ps": 1.8, "percent_of_heat_capacity_that_carries_half_the_heat": 2.8}, "frequency_below_which_heat_is_carried_cm-1": {"50%": 97, "90%": 284}, "percent_of_heat_by_frequency_cm-1": {"0 to 100": 52, "100 to 200": 31, "200 to 300": 8, "300 to 400": 2, "400 to 500": 0, "500 to 600": 0, "600 to 700": 7}, "percent_of_heat_by_branch": {"1": 19, "2": 20, "3": 23, "4": 2, "5": 3, "6": 3, "7 to 24": 29}, "modes_that_carry_the_most_heat": [{"branch": 3, "at": "q = (1/11, 0, 0)", "equivalent_wavevectors": 6, "frequency_cm-1": 46, "speed_km_per_s": 5.9, "lifetime_ps": 9.8, "percent_of_heat": 6.1}, {"branch": 2, "at": "q = (1/11, 0, 0)", "equivalent_wavevectors": 6, "frequency_cm-1": 26, "speed_km_per_s": 3.4, "lifetime_ps": 12, "percent_of_heat": 2.4}, {"branch": 1, "at": "q = (1/11, 0, 0)", "equivalent_wavevectors": 6, "frequency_cm-1": 21, "speed_km_per_s": 2.9, "lifetime_ps": 15, "percent_of_heat": 2.2}, {"branch": 3, "at": "q = (1/11, 0, 1/3)", "equivalent_wavevectors": 6, "frequency_cm-1": 69, "speed_km_per_s": 5.4, "lifetime_ps": 3.7, "percent_of_heat": 1.9}, {"branch": 3, "at": "q = (0, 1/11, 1/3)", "equivalent_wavevectors": 6, "frequency_cm-1": 72, "speed_km_per_s": 5.6, "lifetime_ps": 3.4, "percent_of_heat": 1.8}, {"branch": 3, "at": "q = (0, 0, 1/3)", "equivalent_wavevectors": 2, "frequency_cm-1": 52, "speed_km_per_s": 5.8, "lifetime_ps": 6.8, "percent_of_heat": 1.8}, {"branch": 3, "at": "q = (1/11, 1/11, 1/3)", "equivalent_wavevectors": 12, "frequency_cm-1": 92, "speed_km_per_s": 4.8, "lifetime_ps": 2.6, "percent_of_heat": 1.6}, {"branch": 3, "at": "q = (1/11, 1/11, 0)", "equivalent_wavevectors": 6, "frequency_cm-1": 78, "speed_km_per_s": 5.3, "lifetime_ps": 3.5, "percent_of_heat": 1.4}], "heat_capacity_weighted_anharmonic_linewidth_percent_of_frequency": 3.0, "that_linewidth_without_four_phonon_scattering_percent": 1.8, "cubic_forces_at_classical_thermal_displacements_percent_of_harmonic": 29, "four_phonon_percent_of_heat_carrying_phonons_scattering": 24, "tunnelling_percent_of_conductivity": 13}, "ground_state": {"method": "r²SCAN", "program": "dft", "energy_above_hull_meV_per_atom": 76, "magnetic_order": "none"}, "notes_on_the_results": {"notes": ["The conductivity would be 50% higher without four-phonon scattering, and unchanged in the relaxation-time approximation. The rise without four-phonon scattering is more than those collisions' share suggests, partly since it rests on modes with little other scattering, which are sampled coarsely.", "Our own correction for the longest sound waves, which phono3py's mesh samples poorly, gives 8% of the conductivity.", "A separate calculation of its harmonic spectrum, by frozen waves, found no imaginary mode at its own wavevectors."]}, "run_times": {"this_property": ["Drawing of randomly displaced supercells: 1 s on 4 vCPUs (AMD EPYC).", "r²SCAN single point, 112 runs: from 10 s (24 atoms, 80 k-points) to 50 s (40 atoms, 112 k-points) on 16 vCPUs, summing to 47 min.", "phono3py and FourPhonon, phonon Boltzmann transport with three-phonon scattering and randomly sampled four-phonon processes, after a fit of force constants to given forces (8 atoms, 1,089 three-phonon q-points): 2.6 min on 16 vCPUs (AMD EPYC).", "Together these used 13 vCPU-hours."]}}